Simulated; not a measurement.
{"property": "formation energy and charge levels of a defect in a 2D semiconductor or insulator", "host": "monolayer MoS₂ (2H)", "formula": "MoS2", "defect": "an interstitial of Ru inside the layer", "symbol": "Ru_i", "series": ["Interstitials in monolayer MoS₂, with what is put in changing", "Monolayers with Ru as an interstitial, with the host changing"], "method": "Plane-wave PAW DFT in our DFT code, on a free-standing monolayer that repeats only in its plane, with no symmetry and no vibrations. r²SCAN+rVV10 made 95 rough relaxations in a cell of 48 sites at one k-point, from different sites, remade bonds, random moves and net spins, and from the lowest neutral shapes among 120 relaxations in the learned potential PET-MAD and in another. r²SCAN+rVV10 relaxed the lowest few at each charge in the main cell of 108 sites at Γ, and HSE06, which has no dispersion here, relaxed the lowest few of those, and each charge's shape at the next. r²SCAN+rVV10 also tried HSE06's lowest. rev-vdW-DF2 relaxed only r²SCAN+rVV10's lowest, or failing that HSE06's. Each of these three functionals has its own lattice, which is held. Forces were brought under 0.025 eV/Å. The charges from −2 to +2 were tried. The screened hybrid is a single point on HSE06's structure. It is r²SCAN with a share of exact exchange that follows the sheet's calculated screening, from 6% at short range to 100% at long range. Spin–orbit coupling is only in the values that name it, which are single points with any moment along the normal. Each listed charge's lowest state in the main cell was tested by our DFT code's search for lower electronic states. A charged cell is corrected to a lone defect by our own form of the dielectric-slab correction (after Komsa and others, Phys. Rev. X 4, 031044), with r²SCAN+rVV10's static polarisabilities and the far atoms' potentials.", "lab_check_and_known_error": "This kind missed its lab check for levels, sites and ionisation energies, and passed it for the type of doping. The levels were measured by tunnelling in Mo and W dichalcogenides on substrates, while these sheets are free, and are themselves uncertain by 0.1 to 0.35 eV. With spin–orbit shifts added, HSE06's one-electron levels missed 21 measured depths by 0.30 eV on average (14% of the gap, against a mark of 10%), mostly by being shallower, and ordered 87% of clearly different pairs rightly. Its charge transition levels missed 12 by 0.29 eV (15%), the screened hybrid's by 0.27 (14%), and both ordered only 55% rightly. HSE06 had the measured type of doping in 24 of 26 cases, and the site, shape or spin in 10 of 14, some of them measured on thicker crystals, and two hosts' ionisation energies missed by 3% on average. Before doubtful measurements were set aside those were 25 of 29, 10 of 15 and, for three hosts, 6%. No formation energy was checked against a measurement. In r²SCAN+rVV10, and mostly in Mo and W dichalcogenides, a cell about twice as large moved formation energies and levels by 0.02 eV on average (under 1% of the mean energy or gap), though a shallow carrier's can move by 0.2. In that functional VASP repeated 49 formation energies to 0.02 eV on average (0.7% of their mean size), and 99 levels to under 0.01 eV (0.3% of the gap). In 59 cases from across this kind, a search with three times the starts found an HSE06 state that was over 0.1 eV lower (4% of a typical gap) at 10 of 195 charges, by up to 0.85 eV, though at none in a Mo or W dichalcogenide.", "definitions": "A defect counts as named while its guests stay near their sites and no other atom leaves its own by most of a bond. Other defects of the same atoms, such as swaps, weren't searched in full. Charge transition levels are thermodynamic, between the lowest shapes and spins found at each charge, and include the weakly screened energy of charging a sheet in vacuum. Of the band gaps, only the screened hybrid's and G₀W₀'s have that energy too, so a level just beyond another method's edge (a negative depth) can be inside a free sheet's gap. The screened hybrid's depths can be a few tenths of an eV too large, as its gap is mostly wider than G₀W₀'s and lacks spin–orbit coupling. A substrate or a dielectric would narrow the gap, and make donors and acceptors shallower. A carrier spreads over the cell if its mean weight on the outer half of the atoms is over 60% of that on all. A charge that is only such a carrier isn't counted, and a method that doesn't hold a charge has no value for its levels. A defect that is positive at mid-gap acts as a donor, and one that is negative as an acceptor, while a neutral one may still be a deep trap. There two charges are given where a level lies within 0.1 eV, and a neutral defect's spread carrier counts as given up. The screening length is 2π times the in-plane polarisability. One-electron levels are Kohn–Sham eigenvalues above that method's valence band, aligned by the far atoms with no charge correction. They're among the ten bands on either side of the last filled one, less those that spread over the cell. Without spin or spin–orbit coupling each holds two electrons. HSE06's solid reservoirs have r²SCAN+rVV10's cells, which are scaled to its own minimum unless they hold layers, chains or molecules. In a limit that is rich in one of the host's elements, the monolayer sets the other's, and no further compound is considered. A method in which the monolayer is unstable against its elements has no such limits. Heights count from the bent sheet, and nearest atoms are in Å from the defect's middle, with z along the normal. Moments are Hirshfeld's. A small v is a vacancy.", "notes": ["HSE06 suits metals poorly, so its formation energies that rest on metallic Ru are less sure, though the levels don't rest on that. In HSE06, r²SCAN+rVV10 and rev-vdW-DF2 that metal has a cohesion of about 5.3, 6.7 and 7.2 eV an atom.", "In HSE06 and r²SCAN+rVV10 neutral Ru_i is metastable, since the same atoms are lower as another defect, which is described at the end. No barrier between them was calculated, and no other neutral value is of that form.", "In HSE06 the level to the charge +2 lies well inside the valence band, and isn't listed.", "In r²SCAN+rVV10 the level to the charge -2 lies well inside the conduction band, and isn't listed."], "host_values": {"lattice_constants_Å": {"HSE06": [3.15], "r²SCAN+rVV10": [3.172], "rev-vdW-DF2": [3.17]}, "bonds_in_HSE06_Å": {"Mo–S": [2.39]}, "band_gap_eV": {"HSE06": 2.22, "screened hybrid": 2.75, "r²SCAN+rVV10": 1.77, "rev-vdW-DF2": 1.73, "r²SCAN+rVV10 with spin–orbit coupling": 1.73, "G₀W₀ from r²SCAN, on HSE06's structure": 2.49}, "valence_band_from_the_vacuum_eV": {"HSE06": -6.38, "screened hybrid": -6.66, "r²SCAN+rVV10": -6.16, "rev-vdW-DF2": -6.16, "r²SCAN+rVV10 with spin–orbit coupling": -6.12}, "static_screening_length_in_r²SCAN+rVV10_Å": 42.2, "formation_energy_eV_per_formula_unit": {"HSE06": -2.92, "r²SCAN+rVV10": -2.78, "rev-vdW-DF2": -2.68}}, "formation_energy_when_neutral_eV": {"caution": "Some of these results are doubtful; see the notes after them.", "from hcp Ru": {"HSE06": 4.7, "r²SCAN+rVV10": 4.82, "rev-vdW-DF2": 5.0}, "notes_on_the_results": {"caution": ["At the charge 0 the same atoms were 1.4 eV lower as another defect, in HSE06, which isn't counted."]}}, "energy_released_as_the_free_neutral_atom_joins_the_sheet_eV": {"HSE06": 0.57, "r²SCAN+rVV10": 1.85, "rev-vdW-DF2": 2.16}, "agreement_of_the_methods": "HSE06, r²SCAN+rVV10 and rev-vdW-DF2 agree on the sign of the formation energy from the elements, and span 0.30 eV, or 6% of the largest. HSE06, screened hybrid, r²SCAN+rVV10 and rev-vdW-DF2 agree on its charge at mid-gap. From the vacuum, the 4 functionals' (+1/0) levels span 0.09 eV, or 4% of HSE06's gap. From the vacuum, the 4 functionals' (0/-1) levels span 0.38 eV, or 17% of HSE06's gap.", "states": [{"charge": 1, "method": "HSE06", "net_spin_μB": 3, "structure": "One Mo lies 1.21 Å along the normal from a site of Mo, with 1 Ru at 2.24 Å, 3 S at 2.27 Å and 6 Mo at 3.44 Å. From it, that site's other neighbours are 3 S at 3.57 Å. One Ru lies 1.04 Å along the normal from a site of Mo, with 3 S at 2.20 Å and 7 Mo at 2.24 and 3.38 (×6) Å.", "largest_moments_μB": ["Mo 1.20", "Mo 0.20", "Mo 0.20", "Mo 0.20", "Mo 0.20", "Mo 0.20", "Mo 0.20"], "Bader_charges_e": ["Mo +1.20", "Ru +0.26"], "charge_correction_eV": 0.79, "nearest_atoms": ["Mo 0.00 0.00 -1.25", "Ru 0.00 0.00 0.99", "S 0.00 2.11 1.63", "S 1.83 -1.05 1.63", "S -1.83 -1.05 1.63", "S 0.00 2.20 -1.79", "S 1.91 -1.10 -1.79", "S -1.91 -1.10 -1.79", "Mo -1.59 2.80 -0.04", "Mo 1.63 -2.78 -0.04", "Mo 3.22 -0.02 -0.04", "Mo 1.59 2.80 -0.04", "Mo -3.22 -0.02 -0.04", "Mo -1.63 -2.78 -0.04", "S 3.15 1.82 1.50", "S 0.00 -3.64 1.50", "S -3.15 1.82 1.50", "S 3.17 1.83 -1.56", "S 0.00 -3.67 -1.56", "S -3.18 1.83 -1.56"], "next_states_found": [{"higher_by_eV": {"HSE06": 0.07}, "net_spin_μB": 1, "structure": "One Mo lies 1.26 Å along the normal from a site of Mo, with 1 Ru at 2.20 Å, 3 S at 2.24 and 2.26 (×2) Å and 6 Mo at 3.43 (×4) and 3.48 (×2) Å. From it, that site's other neighbours are 3 S at 3.61 Å. One Ru lies 0.94 Å along the normal and 0.06 Å sideways from a site of Mo, with 3 S at 2.20 (×2) and 2.23 Å and 7 Mo at 2.20, 3.29 (×2), 3.34 (×2) and 3.39 (×2) Å."}]}, {"charge": 0, "method": "HSE06", "net_spin_μB": 2, "structure": "One Mo lies 1.21 Å along the normal from a site of Mo, with 1 Ru at 2.24 Å, 3 S at 2.26 Å and 6 Mo at 3.43 Å. From it, that site's other neighbours are 3 S at 3.59 Å. One Ru lies 1.03 Å along the normal from a site of Mo, with 3 S at 2.20 Å and 7 Mo at 2.24 and 3.37 (×6) Å.", "largest_moments_μB": ["Mo 1.20", "Ru 0.21", "Mo 0.06", "Mo 0.06", "Mo 0.06", "Mo 0.06", "Mo 0.06"], "Bader_charges_e": ["Mo +1.22", "Ru +0.28"], "nearest_atoms": ["Mo 0.00 0.00 -1.26", "Ru 0.00 0.00 0.98", "S 0.00 2.10 1.65", "S 1.81 -1.05 1.65", "S -1.81 -1.05 1.65", "S 0.00 2.19 -1.82", "S 1.90 -1.10 -1.82", "S -1.90 -1.10 -1.82", "Mo -1.59 2.79 -0.05", "Mo 1.62 -2.77 -0.05", "Mo 3.21 -0.02 -0.05", "Mo 1.59 2.79 -0.05", "Mo -3.21 -0.02 -0.05", "Mo -1.62 -2.77 -0.05", "S 3.15 1.82 1.49", "S -3.15 1.82 1.49", "S 0.00 -3.64 1.49", "S 3.17 1.83 -1.57", "S -3.17 1.83 -1.57", "S 0.00 -3.66 -1.57"], "next_states_found": [{"higher_by_eV": {"HSE06": 0.21}, "net_spin_μB": 0, "structure": "One Mo lies 1.15 Å along the normal from a site of Mo, with 1 Ru at 2.22 Å, 3 S at 2.26 Å and 6 Mo at 3.42 Å. From it, that site's other neighbours are 3 S at 3.55 Å. One Ru lies 1.07 Å along the normal from a site of Mo, with 3 S at 2.20 Å and 7 Mo at 2.22 and 3.38 (×6) Å."}, {"higher_by_eV": {"HSE06": 0.73}, "net_spin_μB": 0, "structure": "One Mo lies 1.24 Å along the normal and 0.99 Å sideways from a site of Mo, with 1 Ru at 2.18 Å, 4 S at 2.27 (×2), 2.63 and 2.82 Å and 4 Mo at 2.75 (×2) and 3.56 (×2) Å. From it, that site's other neighbours are 3 S at 3.12 (×2) and 4.49 Å. One Ru lies 0.41 Å along the normal and 0.35 Å sideways from a site of Mo, with 5 Mo at 2.18, 2.91 (×2) and 3.25 (×2) Å and 4 S at 2.31 (×3) and 2.34 Å. The sheet bends by 0.2 Å across the cell."}]}, {"charge": -1, "method": "HSE06", "net_spin_μB": 1, "structure": "One Mo lies 1.05 Å along the normal and 1.03 Å sideways from a site of Mo, with 1 Ru at 2.20 Å, 6 S at 2.28 (×2), 2.62, 2.88 and 2.97 (×2) Å and 4 Mo at 2.71 (×2) and 3.52 (×2) Å. From it, that site's other neighbours are 1 S at 4.51 Å. One Ru lies 0.51 Å along the normal and 0.43 Å sideways from a site of Mo, with 5 Mo at 2.20, 2.87 (×2) and 3.27 (×2) Å and 4 S at 2.30 and 2.32 (×3) Å. The sheet bends by 0.2 Å across the cell.", "largest_moments_μB": ["Mo 0.69", "Ru 0.07", "Mo 0.06", "Mo 0.05"], "Bader_charges_e": ["Mo +1.10", "Ru +0.20"], "charge_correction_eV": 0.76, "nearest_atoms": ["Mo -0.63 0.37 1.20", "Ru 0.63 -0.37 -0.44", "S 0.33 2.25 2.06", "S -1.78 -1.41 2.06", "S 1.85 -1.07 1.37", "S 0.18 1.74 -1.30", "S -1.41 -1.03 -1.31", "S 2.19 -1.27 -1.91", "S -2.85 1.64 1.78", "Mo -1.29 2.84 0.31", "Mo -3.10 -0.30 0.31", "Mo 1.91 -2.91 -0.13", "Mo 3.48 -0.20 -0.13", "Mo -1.36 -2.91 0.11", "Mo 1.84 2.63 0.11", "S -2.81 1.63 -1.20", "S 0.20 -3.77 -1.55", "S 3.36 1.72 -1.54"]}], "lowest_neutral_shapes_of_the_search": [{"method": "r²SCAN+rVV10, roughly, in the small cell", "above_the_lowest_eV": 0.0, "net_spin_μB": 2, "structure": "One Mo lies 1.18 Å along the normal from a site of Mo, with 1 Ru at 2.25 Å, 3 S at 2.26 Å and 6 Mo at 3.43 Å. From it, that site's other neighbours are 3 S at 3.58 Å. One Ru lies 1.06 Å along the normal from a site of Mo, with 3 S at 2.20 Å and 7 Mo at 2.25 and 3.39 (×6) Å."}, {"method": "r²SCAN+rVV10, roughly, in the small cell", "above_the_lowest_eV": 0.79, "net_spin_μB": 0, "structure": "One Mo lies 1.24 Å along the normal and 0.97 Å sideways from a site of Mo, with 1 Ru at 2.19 Å, 4 S at 2.27 (×2), 2.66 and 2.75 Å and 4 Mo at 2.76 (×2) and 3.57 (×2) Å. From it, that site's other neighbours are 3 S at 3.17 (×2) and 4.50 Å. One Ru lies 0.45 Å along the normal and 0.35 Å sideways from a site of Mo, with 5 Mo at 2.19, 2.92 (×2) and 3.27 (×2) Å and 4 S at 2.32 (×3) and 2.35 Å. The sheet bends by 0.1 Å across the cell."}, {"method": "r²SCAN+rVV10, roughly, in the small cell", "above_the_lowest_eV": 1.48, "net_spin_μB": 0, "structure": "One Mo lies 0.40 Å along the normal and 1.35 Å sideways from a site of Mo, with 1 Ru at 2.23 Å, 6 S at 2.35 (×2), 2.62 (×2), 2.65 and 2.72 Å and 4 Mo at 2.46 (×2), 3.51 and 3.53 Å. From it, that site's other neighbours are 2 S at 3.17 and 4.52 Å. One Ru lies 0.72 Å along the normal and 0.51 Å sideways from a site of Mo, with 5 Mo at 2.23, 2.83, 2.85, 3.33 and 3.39 Å and 4 S at 2.27, 2.30, 2.37 and 2.39 Å. The sheet bends by 0.2 Å across the cell."}, {"method": "r²SCAN+rVV10, roughly, in the small cell", "above_the_lowest_eV": 1.75, "net_spin_μB": 0, "structure": "One Mo lies in the sheet's middle plane, in a hollow, with 1 Ru at 2.22 Å, 6 S at 2.34 (×2), 2.55 (×2) and 2.63 (×2) Å and 3 Mo at 2.43, 2.49 and 3.37 Å. One Ru lies 1.04 Å sideways from a site of Mo, with 4 Mo at 2.22, 2.53, 2.60 and 3.20 Å and 4 S at 2.26 (×2) and 2.46 (×2) Å. From it, that site's other neighbours are 2 S at 3.53 Å. Of the host's atoms, these have drawn together: Mo–Mo from 3.17 to 2.82 Å."}], "the_same_neutral_atoms_as_another_defect": {"lower_by_eV": {"HSE06": 1.36, "r²SCAN+rVV10": 1.01}, "method": "HSE06", "net_spin_μB": 2, "structure": "One Ru lies 1.22 Å beyond the sheet's outer plane of atoms, in line with a site of Mo along the normal, with 3 S at 2.26 Å and 1 Mo at 2.71 Å."}, "run_times": ["r²SCAN+rVV10 single point in our DFT code (48 atoms): 16 s on 4 vCPUs (AMD EPYC).", "r²SCAN+rVV10 rough relaxations of the search, up to eight in turn, in our DFT code, 18 runs (49 atoms): 66 to 1,736 s each on 4 vCPUs (AMD EPYC 9755).", "relaxations with a learned potential, and not DFT (49 atoms): 4 s on one shared H100.", "relaxations with the learned potential PET-MAD, and not DFT (49 atoms): 162 s on 16 vCPUs (Intel Xeon).", "r²SCAN+rVV10 single point in our DFT code, 6 runs (108 to 109 atoms): 25 to 97 s each on 16 vCPUs (AMD EPYC, AMD EPYC 9755, Intel Xeon 6975P-C).", "r²SCAN+rVV10 relaxation in our DFT code, 10 runs (109 atoms): 79 to 277 s each on 16 vCPUs (AMD EPYC 9755, Intel Xeon 6975P-C, Intel Xeon Platinum 8259CL).", "HSE06 single point in our DFT code (108 atoms): 13 s on one H200.", "HSE06 relaxation in our DFT code, 11 runs (109 atoms): 14 to 26 s each on one H100.", "r²SCAN+rVV10 search for a lower electronic state in our DFT code, 6 runs (109 atoms): 255 to 462 s each on 16 vCPUs (AMD EPYC 9755, Intel Xeon 6975P-C, Intel Xeon Platinum 8488C).", "HSE06 search for a lower electronic state in our DFT code, 5 runs (109 atoms): 35 to 47 s each on one H100.", "screened hybrid single point in our DFT code (108 atoms): 22 s on one H200.", "screened hybrid single point with a search for a lower electronic state in our DFT code, 4 runs (109 atoms): 72 to 99 s each on one H100.", "rev-vdW-DF2 single point in our DFT code (108 atoms): 21 s on 16 vCPUs (AMD EPYC).", "rev-vdW-DF2 relaxation with a search for a lower electronic state in our DFT code, 4 runs (109 atoms): 261 to 278 s each on 16 vCPUs (AMD EPYC 9755, Intel Xeon Platinum 8488C).", "r²SCAN+rVV10 spin–orbit single point in our DFT code (108 atoms): 10 s on one H200.", "r²SCAN+rVV10 spin–orbit single point with a search for a lower electronic state in our DFT code, 4 runs (109 atoms): 30 to 58 s each on one H100."]}